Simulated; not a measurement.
{"formula": "Na3Si17", "space_group": "Fd-3m", "property": "relaxed structure and ground state", "method": {"name": "r²SCAN+rVV10", "program": "dft", "in_general": "The crystal is relaxed with density functional theory in a plane-wave PAW code, using r²SCAN+rVV10, with spin. That is r²SCAN, a meta-GGA functional, with the nonlocal rVV10 term for dispersion forces. DFT starts from a learned potential's guess (PET-MAD or PET-OMat) where that lies near the starting structure, and from the starting structure too where the guess goes far. A few collinear magnetic orders are tried wherever a moment survives, and the relaxation keeps the starting symmetry unless such an order lowers it. All this is at 0 K, for perfectly ordered crystals, without zero-point energy, spin–orbit coupling or a Hubbard U."}, "structure": {"origin_choice": 2, "cell": {"a": 14.692}, "sites": [["Na", "8a", 0.125, 0.125, 0.125], ["Na", "16d", 0.5, 0.5, 0.5], ["Si", "8b", 0.375, 0.375, 0.375], ["Si", "32e", 0.282, 0.282, 0.282], ["Si", "96g", 0.0674, 0.0674, 0.8713]], "relaxed_in": "r²SCAN+rVV10", "starting_structure": "a measured one from the Crystallography Open Database", "before_relaxation": {"space_group": "Fd-3m", "origin_choice": 2, "cell": {"a": 14.716}, "sites": [["Na", "8a", 0.125, 0.125, 0.125], ["Na", "16d", 0.5, 0.5, 0.5], ["Si", "8b", 0.375, 0.375, 0.375], ["Si", "32e", 0.282, 0.282, 0.282], ["Si", "96g", 0.0674, 0.0674, 0.8712]]}}, "values": {"volume_Å3_per_atom": 19.82, "density_g_per_cm3": 2.29, "formation_energy_eV_per_atom": -0.001, "cohesive_energy_eV_per_atom": 4.27, "band_gap_eV": 0.0, "magnetic_order": "none"}, "measured": ["Measured at an unlisted temperature: a = 14.716 Å (Stefanoski et al., Crystal Growth & Design, 2013; COD 4507227). The relaxed volume is 0.5% smaller. In the measured cell, the relaxed fractional coordinates put every atom within 0.01 Å of its measured place."], "notes_on_the_results": {"notes": ["Relaxed Na₃Si₁₇: space group Fd-3m, 40 atoms in the primitive cell, 19.82 Å³ per atom, 2.29 g/cm³", "Neighbours: Na1 has 28 Si (12 at 3.92 and 16 at 4.00 Å). Na2 has 20 Si (2 at 3.18, 6 at 3.27 and 12 at 3.37 Å). Si1 has 4 Si at 2.37 Å and 4 Na at 3.18 Å. Si2 has 4 Si at 2.37 Å and 3 Na at 3.27 Å. Si3 has 4 Si (2 at 2.35, 1 at 2.37 and 1 at 2.40 Å) and 2 Na at 3.37 Å [2 more Na at 3.92 to 4.00 Å].", "Formation energy: −0.001 eV per atom, from bcc Na (space group Im-3m) and Si (space group Fd-3m).", "Magnetism: no moments survive from a start with parallel spins.", "Band gap (r²SCAN+rVV10): none, so it is a metal. Its Fermi level lies about 0.8 eV above a gap of about 0.9 eV, with 6 electrons between them for every 40 atoms. The density of states at the Fermi level, averaged over about 0.1 eV, is 0.28 per eV per atom."]}, "run_times": {"this_calculation": ["The learned potential PET-MAD, first guess at the structure, which DFT may not use (40 atoms): 10 s on 4 vCPUs (Intel Xeon).", "r²SCAN+rVV10 single point, 3 runs (40 atoms): from 6 s (16 k-points, spin-polarised) to 11 s (4×4×4 k-mesh, light settings) on 16 vCPUs, summing to 24 s.", "r²SCAN+rVV10 relaxation, 2 runs (40 atoms): 8 s (4×4×4 k-mesh, 5 steps) and 8 s (5×5×5 k-mesh, 3 steps) on 16 vCPUs (AMD EPYC).", "r²SCAN+rVV10 single point with band energies (40 atoms, 4×4×4 k-mesh, bands at 32 k-points): 22 s on 16 vCPUs (Intel Xeon).", "Together these used 17 vCPU-minutes."]}}